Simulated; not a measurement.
{"what": "The passage of one Ti atom through graphene with a divacancy rebuilt as three pentagons and three heptagons.", "series": ["Metals through graphene with a divacancy rebuilt as three pentagons and three heptagons (the metal changes)", "Ti through openings in graphene (the opening changes)"], "method": "Plane-wave PAW DFT in our DFT code, with a smooth cutoff about 390 eV, Gaussian smearing of 0.05 eV, a dipole correction and a search for lower electronic states at each minimum and top. Structures, and every value that names no other method, are from r²SCAN+rVV10 on a shifted 2×2 k-mesh, at its own lattice constant. The values of HSE06+rVV10, rev-vdW-DF2, RPBE are single points at those structures, and not their own minima or saddles. HSE06's rVV10 has our DFT code's own fitted damping. RPBE has no dispersion. Each value under energies includes the change that r²SCAN+rVV10 gave on a shifted 4×4 k-mesh. The periodic cell is neutral, with one guest, and the sheet free-standing, with no substrate, metal film or field. Energies are static, with no zero-point or thermal terms, and with collinear spin and no spin–orbit coupling.", "search": "The learned potential PET-MAD-S 1.6 proposed the structures: it dropped the atom on up to ten spots of each face (or of one, where they're alike) and put it at 16 random places in the sheet, all within 2.3 Å of the defect's middle, and relaxed 13 ways through, of which 2 had their minima relaxed in DFT. The minima and tops given here were then relaxed in r²SCAN+rVV10, with every atom free and the cell fixed, the tops by a climbing elastic band. The atom was also dropped into the widest channel in r²SCAN+rVV10 itself. The path is the lowest over all those hops, which may be joined through copies by symmetry. Hops that looked far lower than the highest weren't climbed. No path was tried on which the atom stays behind in place of one of the sheet's, so a lower route may exist.", "lab_check": "The barriers are unchecked, as we found no measured one for a metal's passage through a known opening. Against related measurements, mostly on supported sheets or bulk crystals, r²SCAN+rVV10 missed two of our marks. Taking a top under the free atom's energy plus 0.3 eV as passable, it gave 4 of 5 reported outcomes (3 of them inferred with DFT's help), but not the only one that was blocked, Au at bilayer silica. For K on graphene it gave a binding 46% (0.46 eV) stronger, and a height just over 7% lower, than those on graphite, against marks of 25% and 7%. It met our marks on 6 bond lengths in graphene's holes (1.2% off on average; 4 are EXAFS fits of N-doped carbon powders) and on adatoms' sites and magnetism (5 of 6 right, but not Co's site).", "known_errors": "The search can miss a lower path or minimum. A second one, with other random starts and twice the effort, moved 5 of 58 random cases' barriers by over 0.1 eV: one down by 0.4 eV (53%), and four up by 8 to 14%. Another learned potential led DFT to a barrier over 0.1 eV lower in 2 of 27 (by 4 to 5%), and to such a deeper minimum in 1 of 28 (by 7% of its binding). Cells about twice as large moved 10 barriers by 0.05 eV on average (1.5% of their mean, but 45% of the smallest), and their binding energies by up to 7%, though the cases that depend most on the k-mesh weren't among them. In 4 cases VASP, on the same structures, differed by up to 0.02 eV in the barrier (at most 8%) and up to 0.13 eV in the binding energy (29% of that one).", "definitions": "A minimum counts if the guest has pulled none of the sheet's atoms from its place and lies within 3.1 Å of the defect's axis, or else only where no other was found. A landing is the lowest such one that an atom dropped from that side relaxed into, which can lie within the sheet, or at which the proposed paths stopped at over 0.5 Å from the middle on that side, if the way from there has the same top. A barrier is the path's top over that landing, so it leaves out the energy to get away again afterwards. The binding energy is the free atom's and the empty sheet's, less that of the deepest minimum that counts, which needn't lie on the path. A height is over the sheet's middle plane, as that lies about the atom. The solid metal is hcp Ti.", "empty_sheet": {"cell": "C70", "unstrained_lattice_constant_A": 2.455, "faces_are_alike": true, "widest_straight_channel_radius_to_the_nuclei_A": 1.59, "buckling_A": 0.01, "cell_moment_muB": {"r²SCAN+rVV10": 0.0, "HSE06+rVV10": 0.0, "rev-vdW-DF2": 0.0, "RPBE": 0.0}, "about_the_moments": "On the finer k-mesh r²SCAN+rVV10 gives the cell 0.72 μB, so these moments, and the splitting of any levels, come partly from the coarser one.", "work_function_of_the_upper_face_eV": 4.74, "about": "This is the lowest form that was found from starts near the plain cut. One whose atoms have hopped to other sites could be lower."}, "free_atom_moment_muB": {"r²SCAN+rVV10": 4.0, "HSE06+rVV10": 2.0, "rev-vdW-DF2": 3.47, "RPBE": 3.67}, "outcome": "In r²SCAN+rVV10 the cell's moment is 2 μB at the upper landing and 0 at the top, so the barrier assumes that the spin changes freely on the way.", "energies": {"barrier_from_above_eV": {"r²SCAN+rVV10": 3.82, "HSE06+rVV10": 4.18, "rev-vdW-DF2": 3.65, "RPBE": 3.96}, "binding_energy_eV": {"r²SCAN+rVV10": 3.65, "HSE06+rVV10": 3.74, "rev-vdW-DF2": 3.78, "RPBE": 3.17}, "top_over_the_free_atom_eV": {"r²SCAN+rVV10": 0.17, "HSE06+rVV10": 0.44, "rev-vdW-DF2": -0.13, "RPBE": 0.79}, "deepest_minimum_over_the_solid_metal_eV": {"r²SCAN+rVV10": 1.22}, "top_over_the_solid_metal_eV": {"r²SCAN+rVV10": 5.04}, "deepest_minimum_over_an_adatom_on_the_perfect_sheet_eV": {"r²SCAN+rVV10": -2.16, "HSE06+rVV10": -2.4, "rev-vdW-DF2": -2.01, "RPBE": -2.04}, "top_over_an_adatom_on_the_perfect_sheet_eV": {"r²SCAN+rVV10": 1.67, "HSE06+rVV10": 1.78, "rev-vdW-DF2": 1.64, "RPBE": 1.92}}, "agreement": {"barrier_from_above": "The 4 functionals span 0.53 eV (14% of r²SCAN+rVV10's value), and agree on the sign.", "binding_energy": "The 4 functionals span 0.61 eV (17% of r²SCAN+rVV10's value), and agree on the sign.", "top_over_the_free_atom": "The 4 functionals span 0.92 eV (541% of r²SCAN+rVV10's value), and differ in sign."}, "rates": {"about": "log₁₀ of the passages a second of an atom at the upper landing, by Arrhenius's law with an assumed, and not calculated, attempt frequency of 10¹³ per second. It leaves out getting away on the far side, and the atom's leaving by easier ways.", "at_100_C": {"r²SCAN+rVV10": -38.6, "HSE06+rVV10": -43.5, "rev-vdW-DF2": -36.3, "RPBE": -40.5, "spread_in_decades": 7.2}, "at_400_C": {"r²SCAN+rVV10": -15.6, "HSE06+rVV10": -18.3, "rev-vdW-DF2": -14.3, "RPBE": -16.6, "spread_in_decades": 4.0}}, "landing_from_above": {"height_A": 1.51, "nearest_neighbours_A": {"C": [2.22, 2.22, 2.27, 2.27, 2.38, 2.38, 2.38]}, "guest_hirshfeld_moment_muB": 1.57, "guest_bader_charge_e": 1.33, "largest_move_of_a_sheet_atom_A": 0.1, "cell_moment_muB": {"r²SCAN+rVV10": 2.0, "HSE06+rVV10": 2.0, "rev-vdW-DF2": 2.0, "RPBE": 2.0}, "work_function_of_the_upper_face_eV": 3.59}, "top_of_the_path": {"height_A": 0.04, "nearest_neighbours_A": {"C": [1.86, 1.92, 1.93, 1.94, 2.04, 2.26, 2.27]}, "guest_hirshfeld_moment_muB": 0.0, "guest_bader_charge_e": 1.67, "sheet_bonds_opened": ["C–C from 1.52 to 2.31 Å", "C–C from 1.52 to 2.59 Å"], "largest_move_of_a_sheet_atom_A": 1.03, "cell_moment_muB": {"r²SCAN+rVV10": 0.0, "HSE06+rVV10": 0.0, "rev-vdW-DF2": 0.0, "RPBE": 0.0}, "work_function_of_the_upper_face_eV": 4.28, "energy_of_bending_the_sheet_alone_eV": 6.73}, "path": {"about": "From above to below, in r²SCAN+rVV10, without the finer mesh. Energies count from the landing from above, and the images' include the smearing's entropy.", "steps": [{"minimum_eV": 0.0, "height_A": 1.51, "nearest_neighbours_A": {"C": [2.22, 2.22, 2.27, 2.27, 2.38, 2.38, 2.38]}}, {"hop": "climbed", "top_eV": 3.83, "images_height_A": [1.51, 1.55, 1.42, 1.01, 0.04, -0.9, -1.47, -1.51], "images_eV": [0.0, 0.13, 1.89, 2.6, 3.83, 2.36, 0.41, 0.0], "images_cell_moment_muB": [2.0, 2.0, 2.0, 1.0, 0.0, 0.0, 2.0, 2.0]}, {"minimum_eV": 0.0, "height_A": -1.51, "nearest_neighbours_A": {"C": [2.22, 2.22, 2.27, 2.27, 2.38, 2.38, 2.38]}}], "crosses_this_far_from_the_axis_A": 1.6, "higher_paths_tops_eV": [4.17]}, "structures": {"about": "Cartesian positions in Å, from r²SCAN+rVV10, of the guest and of 24 of the sheet's atoms about its way.", "cell": [[14.728, 0.0, 0.0], [-7.364, 12.755, 0.0], [0.0, 0.0, 14.0]], "empty": ["C -0.17 2.70 0.00", "C 2.36 -2.65 0.00", "C 3.62 -3.43 0.00", "C 2.42 -1.20 0.00", "C 2.42 1.20 0.00", "C 3.75 0.69 0.00", "C 1.12 3.37 0.00", "C 2.36 2.65 0.00", "C 3.75 -0.70 0.00", "C -3.47 0.72 0.00", "C -1.26 -5.00 0.00", "C -2.48 -2.90 0.00", "C -1.27 -3.59 0.00", "C -3.48 -0.72 0.00", "C -2.25 -1.50 0.00", "C -2.25 1.50 0.00", "C -2.48 2.90 0.00", "C 1.16 -4.84 0.00", "C -0.17 -2.70 0.00", "C 1.12 -3.37 0.00", "C 0.00 0.00 0.00", "C 1.49 0.00 0.00", "C -0.74 1.29 0.00", "C -0.74 -1.29 0.00"], "landing_from_above": ["Ti 0.90 -1.56 1.46", "C -0.17 2.70 0.01", "C 2.36 -2.66 -0.06", "C 3.63 -3.43 0.00", "C 2.44 -1.19 -0.09", "C 2.45 1.22 -0.01", "C 3.76 0.71 -0.01", "C 1.11 3.37 0.01", "C 2.37 2.66 0.01", "C 3.77 -0.68 -0.03", "C -3.48 0.72 0.01", "C -1.27 -5.00 -0.01", "C -2.49 -2.91 -0.01", "C -1.30 -3.61 -0.03", "C -3.49 -0.72 0.01", "C -2.28 -1.51 -0.01", "C -2.26 1.50 0.01", "C -2.48 2.90 0.02", "C 1.16 -4.86 0.00", "C -0.19 -2.71 -0.09", "C 1.12 -3.38 -0.06", "C -0.01 0.02 -0.07", "C 1.50 0.01 -0.06", "C -0.75 1.30 0.00", "C -0.76 -1.29 -0.06"], "top_of_the_path": ["Ti 0.73 -1.47 0.32", "C -0.22 2.82 -0.28", "C 2.51 -2.86 0.49", "C 3.72 -3.56 0.26", "C 2.66 -1.46 0.40", "C 2.40 1.28 0.03", "C 3.70 0.67 0.07", "C 1.10 3.43 -0.18", "C 2.35 2.72 -0.08", "C 3.80 -0.73 0.23", "C -3.51 0.76 -0.21", "C -1.26 -5.07 0.33", "C -2.42 -2.87 0.26", "C -1.26 -3.67 0.55", "C -3.54 -0.69 -0.07", "C -2.33 -1.44 0.06", "C -2.32 1.60 -0.31", "C -2.52 2.98 -0.40", "C 1.22 -5.02 0.31", "C -0.06 -3.10 0.94", "C 1.21 -3.65 0.64", "C -0.19 0.32 -0.04", "C 1.29 0.38 0.14", "C -0.85 1.52 -0.25", "C -1.01 -0.89 -0.02"]}, "run_times": ["relaxation with r²SCAN+rVV10 in our DFT code (2 atoms): 4 s on 8 vCPUs (AMD EPYC).", "starting structures, relaxed by the learned potential PET-MAD-S 1.6 (70 atoms): 69 s on 4 vCPUs (AMD EPYC).", "r²SCAN+rVV10 relaxations in our DFT code, with searches for lower electronic states, 11 runs (70 to 71 atoms): 52 to 724 s each on 16 vCPUs (AMD EPYC).", "a search for resting places and paths, by the learned potential PET-MAD-S 1.6 (71 atoms): 839 s on 8 vCPUs (AMD EPYC).", "r²SCAN+rVV10 climbing elastic band in our DFT code, with a search for lower electronic states at its top, 2 runs (71 atoms): 1,278 to 1,309 s each on 16 vCPUs (AMD EPYC).", "single points in our DFT code, with searches for lower electronic states, by r²SCAN+rVV10, rev-vdW-DF2, RPBE, 4 runs (1 to 71 atoms): 357 to 432 s each on 16 vCPUs (AMD EPYC, Intel Xeon).", "HSE06+rVV10 single point in our DFT code, started from r²SCAN+rVV10's, with searches for lower electronic states, 4 runs (1 to 71 atoms): 14 to 31 s each on one H200.", "single points in our DFT code, with searches for lower electronic states, by r²SCAN+rVV10 (70 atoms): 104 s on 16 vCPUs (AMD EPYC).", "r²SCAN+rVV10 single points of the free atom in our DFT code, from 2 starts of its spin, with searches for lower electronic states (1 atoms): 82 s on 8 vCPUs (AMD EPYC 9755).", "rev-vdW-DF2 single points of the free atom in our DFT code, from 2 starts of its spin, with searches for lower electronic states (1 atoms): 89 s on 8 vCPUs (AMD EPYC 9755).", "RPBE single points of the free atom in our DFT code, from 2 starts of its spin, with searches for lower electronic states (1 atoms): 141 s on 8 vCPUs (AMD EPYC 9755).", "HSE06+rVV10 single points of the free atom in our DFT code, from 2 starts of its spin, with searches for lower electronic states (1 atoms): 354 s on 8 vCPUs (AMD EPYC 9755).", "r²SCAN+rVV10 relaxation of the solid metal in our DFT code (2 atoms): 17 s on 8 vCPUs (AMD EPYC)."]}